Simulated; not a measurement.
{"formula": "LiAl3", "space_group": "Pm-3m", "property": "surface energy and work function", "of": {"face": "(1 1 1)", "termination": "LiAl3, with LiAl3 at 2.31 Å beneath it as cut"}, "method": {"name": "r²SCAN on a slab", "program": "dft", "known_error": "In our r²SCAN tests, work functions were 0.2 eV too low on average and up to 0.7 (37 faces of 16 crystals), and five elements' mean surface energies within 21% of measurement; compounds' are untested."}, "notes": ["The surface stress is rough: in our test on one face of a metal, it went from 0.8 to 1.9 N/m with the mesh and the thickness.", "The cut breaks 21.6 Al–Al (2.83 Å) and 21.6 Li–Al (2.83 Å) bonds per nm², for the two new faces together.", "The slab is bare and stoichiometric. A learned potential (PET-OMat) chose its cut and starting positions, from which r²SCAN relaxed it. A reconstruction may have been missed, and no other thickness was tried."], "structure": {"cell": {"a": 4}, "sites": [["Li", "1a", 0, 0, 0], ["Al", "3c", 0, 0.5, 0.5]], "relaxed_in": "r²SCAN", "starting_structure": "a calculated one from the Materials Project", "slab": {"atoms": 28, "thickness_A": 16.2, "surface_cell": {"a": 5.66, "b": 5.66, "gamma": 60.0}}}, "values": {"surface_energy_J_per_m2": 0.81, "work_function_eV": 3.99, "tensile_surface_stress_averaged_over_directions_N_per_m": 1.3, "outer_atoms_move_out_from_slab_middle_A": {"Li": 0.13, "Al": -0.06}}, "ground_state": {"method": "r²SCAN", "program": "dft", "energy_above_hull_meV_per_atom": 12, "magnetic_order": "none"}, "run_times": {"this_property": ["The learned potential PET-OMat, first guess at the structure, which DFT may not use (4 atoms): 10 s on 4 vCPUs (AMD EPYC).", "The learned potential PET-OMat, screening and relaxations of candidate slabs, 3 runs (at most 112 atoms): from 28 s (1 face) to 79 s (8 faces) on 16 vCPUs, summing to 2.6 min.", "r²SCAN relaxation in a fixed cell (28 atoms, 49 k-points, cell with vacuum, 4 steps): 11 s on 16 vCPUs (Intel Xeon).", "r²SCAN single point (28 atoms, 100 k-points, cell with vacuum): 11 s on 16 vCPUs (Intel Xeon).", "r²SCAN single point, 2 runs (4 atoms): 5 s (3,332 k-points) and 8 s (2,900 k-points) on 4 vCPUs (AMD EPYC).", "r²SCAN single point (8 atoms, 1,610 k-points): 3 s on one H100 GPU.", "r²SCAN relaxation in a fixed cell, 5 runs (cell with vacuum): from 8 s (16 atoms, 81 k-points, 4 steps) to 32 s (48 atoms, 35 k-points, 4 steps) on 16 vCPUs (AMD EPYC), summing to 93 s.", "r²SCAN single point, 3 runs: from 13 s (4 atoms, 3,220 k-points) to 28 s (16 atoms, 196 k-points, cell with vacuum) on 4 vCPUs (AMD EPYC), summing to 56 s.", "r²SCAN single point, 4 runs (cell with vacuum): from 20 s (24 atoms, 140 k-points) to 30 s (48 atoms, 70 k-points) on 16 vCPUs (AMD EPYC), summing to 99 s.", "Together these used 1.7 vCPU-hours and 3 s of an H100.", "These runs were for 6 cuts of its faces together."]}}